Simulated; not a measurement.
{"property": "adsorption energy", "adsorbate": "Hf(OMe)4", "adsorbate_name": "tetramethoxohafnium", "adsorbate_formula": "C4H12HfO4", "surface": "bare Ru(0001)", "series": ["Adsorption of compounds of Hf on bare Ru(0001), changing the ligands", "Adsorption of Hf(OMe)4 on the close-packed faces of bare metals, changing the metal", "Adsorption of Hf(OMe)4 on the metals, nitrides and oxides that meet in selective deposition, changing the surface", "Adsorption of Hf(OMe)4 on Ru(0001), changing how the surface is ended"], "definition": "The energy of the slab with one adsorbate, less those of the relaxed clean slab and the free adsorbate, so that a negative one means binding. It has no zero-point, thermal or spin–orbit term.", "method": "Plane-wave PAW DFT, with a dipole correction and Gaussian smearing of 0.2 eV, extrapolated to none. r²SCAN+rVV10 relaxed the slabs at a cutoff of 570 eV with a shifted 2×2 mesh, and their energies are single points with a shifted 3×3 mesh. rev-vdW-DF2 and vdW-DF2 each relaxed the lowest structure and its references again, with no search of its own (so a looser form may be lower in it) and with the slab scaled to its own lattice, at 510 eV (570 for vdW-DF2). The free adsorbate is in a box, at Γ with 0.01 eV of smearing, relaxed from a conformer that the learned potential OrbMol chose. The DFT code's cutoffs are the middle of a smooth edge, and its single points have its search for lower electronic states. The slab's runs have no spin.", "slab": "The slab was cut from the bulk crystal, with 4 atomic layers. The lowest 2 are held at the bulk's places. Its cell has 64 Ru, and one adsorbate on one side, which is 0.99 per nm².", "search": "The learned potential PET-MAD with D3 and another learned potential proposed poses from 240 starts and 48 further moves. DFT took a few steps in 10 trials, and went on to relax 2. The search was for the whole molecule, and didn't look for its reactions, whose products may lie much lower. Starts were put in contact, so a barrier may lie between the gas and a structure here.", "known_errors": "Against 16 measured energies of NH₃ and small organic molecules on Cu, Ag, Au and Pt, r²SCAN+rVV10 failed our check. It missed them by 0.22 eV on average (31% of their mean), always binding too strongly, and changes between like cases by 0.22 eV (42%). The other methods' errors in the energies were 11% in rev-vdW-DF2, 34% in vdW-DF2 and 55% in RPBE (4 cases). None of those adsorbates had Hf. Against the RPA on its own structures, on Cu, Ru, Mo and TiN, r²SCAN+rVV10 bound molecules more strongly by 0.42 eV on average (44%, in 38 cases), and atoms and radicals by 0.45 eV (12%, in 17). rev-vdW-DF2 did so by 21% and 13%. In 70 random cases, two searches that were at least as thorough as this one differed by over 0.05 eV in five (by up to 1.2 eV, or about 50%), and in a sixth only one of them found a minimum with the molecule whole. So a lower structure is missed in a few per cent or more. In 25 cases, 1.3 to 2 times the area moved the energy by 0.02 eV on average (1%), and 0.19 at most. On ten metallic faces two more held layers moved CO's and O's energies by 0.06 eV on average (2%), and by 0.13 at most.", "notes": ["The energies count from a single molecule, but its vapour can be largely dimers or larger clusters, from which it would bind less strongly."], "adsorption_energy_eV": {"r²SCAN+rVV10": -2.93, "rev-vdW-DF2": -2.4, "vdW-DF2": -1.53}, "agreement": "The 3 functionals agree on the sign. They span 1.40 eV, or 48% of r²SCAN+rVV10's value.", "log10_of_the_desorption_rate_per_s": {"about": "Only an estimate, which takes the binding energy for the barrier. Its prefactor of 1e16 per second is assumed, and could be off by two or three powers of ten. Each 0.1 eV of error in the energy is about another, and r²SCAN+rVV10 mostly binds too strongly, so the true rate is probably higher, and may lie outside the range. A reaction may come first.", "150 °C": {"r²SCAN+rVV10": -19, "range_over_the_functionals": [-19, -2]}, "300 °C": {"r²SCAN+rVV10": -10, "range_over_the_functionals": [-10, 3]}}, "in_r²SCAN+rVV10": {"geometry": {"about": "A bond here is a distance within 0.4 Å of the sum of two covalent radii, or 0.3 Å with H.", "binding": "Its Hf is bonded to 1 Ru of the surface; 3 of its O are each bonded to 1 Ru of the surface.", "bonds_to_the_surface": {"adsorbate Hf (which had bonds to 4 O) to surface Ru": {"ang": [2.6], "bond_index_ICOBI": [0.7]}, "adsorbate O (which had bonds to 1 C and 1 Hf) to surface Ru": {"ang": [2.14, 2.15, 2.16], "bond_index_ICOBI": [0.31, 0.3, 0.28]}}, "height_of_its_lowest_O_over_the_outermost_Ru_ang": 2.17, "its_most_changed_bonds_free_and_adsorbed_ang": {"Hf–O": [[1.916, 2.111], [1.916, 2.104], [1.916, 2.064], [1.916, 1.92]], "C–O": [[1.391, 1.416], [1.392, 1.413], [1.392, 1.411], [1.391, 1.399]]}, "largest_move_in_the_slab_but_for_H_ang": {"Ru": 0.11}, "shortest_distance_to_its_periodic_images_ang": 3.79}, "parts_of_the_energy_eV": {"straining_the_slab": 0.25, "straining_the_adsorbate": 2.72, "between_its_periodic_images_without_the_slab": -0.03, "joining_the_two_in_those_shapes": -5.87}, "rVV10's_term_within_the_whole_eV": -1.03, "bader_charges_e": {"net_on_the_adsorbate's_atoms": -0.17, "at_its_closest_bonds_before_and_after": {"adsorbate Hf (which had bonds to 4 O)": [2.65, 2.39], "adsorbate O (which had bonds to 1 C and 1 Hf)": [-1.27, -1.19], "surface Ru": [-0.06, -0.42]}}, "dipole_of_the_free_adsorbate_debye": 0.01, "work_function_clean_and_covered_eV": [5.15, 3.87], "d_band_centre_of_the_clean_site_from_the_fermi_level_eV": {"Ru": -1.59}, "other_relaxed_structures": [{"binding": "3 of its O are each bonded to 1 Ru of the surface.", "closest_bonds": ["adsorbate O (which had bonds to 1 C and 1 Hf) to surface Ru, 2.20 Å", "adsorbate O (which had bonds to 1 C and 1 Hf) to surface Ru, 2.20 Å"], "energy_from_the_same_zero_eV": -2.67}], "structure": {"about": "In Å, from the slab's nearest atom, with z along the outward normal.", "cell_ang": [[10.788, 0.0, 0.0], [-5.394, 9.343, 0.0], [0.0, 0.0, 30.0]], "adsorbate": ["Hf -2.24 0.80 2.26", "C -3.45 -1.04 4.68", "O -2.83 -0.09 3.86", "H -2.89 -1.98 4.67", "H -3.50 -0.68 5.71", "H -4.47 -1.25 4.33", "C 0.81 0.22 2.98", "O -0.29 0.00 2.12", "H 1.61 -0.49 2.75", "H 1.20 1.24 2.86", "H 0.49 0.07 4.02", "C -1.39 3.80 2.74", "O -1.18 2.56 2.10", "H -2.34 4.26 2.41", "H -0.57 4.48 2.51", "H -1.44 3.65 3.83", "C -4.95 2.49 2.98", "O -3.88 2.11 2.13", "H -5.09 3.57 2.95", "H -5.88 2.01 2.65", "H -4.73 2.17 4.00"], "nearest_atoms_of_the_slab": ["Ru 0.00 0.00 0.00", "Ru -4.04 2.33 0.00", "Ru -1.29 2.44 -0.05", "Ru -2.70 4.73 -0.08", "Ru -2.73 -0.06 -0.14", "Ru 0.05 4.72 -0.10", "Ru -6.74 2.34 -0.08", "Ru 2.72 0.01 -0.08", "Ru 1.39 2.37 -0.08", "Ru -5.38 4.70 -0.08", "Ru -1.34 -2.34 -0.09", "Ru 1.37 -2.33 -0.08", "Ru -5.39 -0.01 -0.08", "Ru -1.34 7.03 -0.08"]}}, "as_the_other_functionals_relaxed_it": {"rev-vdW-DF2": {"lattice_longer_by_percent": 0.5, "bond_from_its_Hf_to_Ru_ang": 2.61}, "vdW-DF2": {"lattice_longer_by_percent": 3.6, "bond_from_its_Hf_to_Ru_ang": 2.71}}, "orbital_levels_from_the_vacuum_eV": {"about": "An empty level within 1.2 eV of the vacuum is left out.", "r²SCAN+rVV10": {"free_adsorbate": {"highest_filled": -6.27}}}, "runs_below": "They are those on the slab with its adsorbate, and any that ran out of memory. The references' had like inputs, and are left out with their warnings. The first steps were stopped after six on purpose, which the DFT code can call a failure.", "run_times": ["run in the DFT code that needed more memory, 2 runs: 59 to 706 s each on 8 vCPUs (AMD EPYC).", "relaxations with a learned potential, and not DFT (85 atoms): 22 s on one shared H100.", "search for poses with the learned potential PET-MAD-S 1.6.0 and D3 (85 atoms): 1,387 s on 16 vCPUs (AMD EPYC).", "r²SCAN+rVV10 first steps from several poses in the DFT code, 3 runs (85 atoms): 523 to 1,134 s each on 8 vCPUs (AMD EPYC).", "r²SCAN+rVV10 relaxation, 2 runs (85 atoms): 132 to 864 s each on 8 vCPUs (AMD EPYC).", "r²SCAN+rVV10 single point (85 atoms): 489 s on 16 vCPUs (AMD EPYC).", "r²SCAN+rVV10 single point (85 atoms): 493 s on 8 vCPUs (AMD EPYC).", "rev-vdW-DF2 relaxation (85 atoms): 699 s on 8 vCPUs (AMD EPYC).", "rev-vdW-DF2 single point (85 atoms): 134 s on 8 vCPUs (AMD EPYC).", "vdW-DF2 relaxation (85 atoms): 545 s on 8 vCPUs (AMD EPYC).", "vdW-DF2 single point (85 atoms): 84 s on 16 vCPUs (AMD EPYC)."]}